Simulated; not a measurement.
{"material": "amorphous SiO₂/largely crystalline HfO₂ with an oxide layer of 50% Bi and 50% Ca", "family": "dipole layers between amorphous silica and largely crystalline hafnia", "design": {"dopant": "Ca", "codopant": "Bi", "share": 50}, "added_cations_1e14_per_cm2": {"Bi": 3.63, "Ca": 3.63}, "method": "Learned potentials made this structure. NEP89 quenched the two films, and PET-MAD relaxed them, and then, with every mass set to 25 u, melted the middle of the stack at 5000 K, held it at 3200 K for 4.5 ps, cooled it to 1400 K in 9 ps and then to 100 K, and relaxed it. r²SCAN at 500 eV (PAW, Γ point, dipole correction) then relaxed it for up to 12 steps, towards 0.12 eV/Å. Atoms tagged 0 stayed where the potentials put them, and those tagged 2 moved as one body. The undoped stacks' and crystalline oxides' values were calculated beforehand in the DFT code, with the same PAW files. A threshold shift is the vacuum step of a blank, which is the same stack with a layer of HfO₂, less this stack's.", "check_against_measurements": "This method missed its check: for six elements, differences between mean shifts were 0.32 V off, where 0.25 was allowed and predicting no change gives 0.44. That supports a large change's direction, and not its size. The other quantities are unchecked. No measured shift was compared for Bi. No measured shift was compared for Ca.", "limits": "There is no silicon channel, gate metal or fixed charge, and the layer was put at the interface by hand. The potentials have no explicit long-range electrostatics. PET-MAD's energies favour large dipoles more than r²SCAN's do, so it probably exaggerates differences between layers. The slab's free faces can set its gap. The melt's height is fixed by an assumed volume for each oxide, which the added thickness mostly repeats.", "note": "This is one small glass. Its step scatters from glass to glass by 0.6 to 1.2 V, depending on the layer, so only the mean of many is a prediction. A state's shares are as the DFT code divides it among the atoms, and another division would give other shares.", "zero_of_the_shifts": "The blank only adds HfO₂ to HfO₂, which should shift nothing, yet its vacuum step lies 0.26 ± 0.05 V from that of the stack with no layer, for an unknown cause. So the zero of these shifts is unsure by about that much, and those from the blank were mostly more negative than the measured ones.", "threshold_shift_of_all_cells_V": {"mean": -0.897, "standard_error": 0.081, "cells": 127, "mean_from_the_stack_with_no_layer": -0.626}, "r2SCAN": {"vacuum_step_hafnia_less_silica_eV": -0.207, "slab_gap_eV": 3.726, "highest_filled_state_shares": {"Si": 0.0, "O": 0.95, "Hf": 0.05, "Ca": 0.0, "Bi": 0.0}, "lowest_empty_state_shares": {"Si": 0.05, "O": 0.49, "Hf": 0.05, "Ca": 0.03, "Bi": 0.39}, "threshold_shift_V": -1.587, "largest_force_left_eV_per_angstrom": 0.061, "dopants": {"Bi": {"effective_coordination_number": 3.47, "oxygen_bond_angstrom": 2.191, "share_of_its_oxygens_on_Si": 0.46, "share_of_its_oxygens_on_Hf": 0.62}, "Ca": {"effective_coordination_number": 4.15, "oxygen_bond_angstrom": 2.311, "share_of_its_oxygens_on_Si": 0.62, "share_of_its_oxygens_on_Hf": 0.38}}, "Si_O_Si_bridges": 40, "oxygens_on_one_Si": 16, "O_O_bonds": 0}, "structure_from_the_learned_potentials": {"cell_angstrom": [10.5, 10.5, 29.0], "elements": "Si O O Si O O Si O O O O O O O O O O O Si Si O Si O O O O Si Si O O Si O O Si Si O Si O Si Si O O O O Si Si O O O O O O O Si Si O O O Si Si Si O O Si O O O Si O O O Si O O O O Hf O O O O Hf O O O O Hf O O O O O O Hf O Hf O O Hf O O O O Hf Hf Hf Hf Hf O Hf Hf Hf Hf O Hf Hf Hf O Hf O O O O Hf O Hf O O O O O O O O O O Hf O O Hf O Hf O O O Ca O Ca Bi Ca O Bi O Bi O Ca Bi O O O O O", "tags": "001001101000110110010000100110111011001001111000011011011100100101110101111211211112112222121222212212221121211121221122111221112212122211222112111111111111111111", "positions_angstrom": [[9.808, 4.388, 6.091], [6.827, 3.411, 7.885], [0.964, 4.892, 12.435], [0.954, 9.727, 6.538], [6.502, 7.398, 5.542], [5.17, 5.94, 9.438], [2.934, 4.47, 9.253], [2.878, 5.903, 8.447], [8.392, 7.63, 9.89], [0.759, 0.532, 5.553], [5.803, 4.938, 6.094], [9.678, 7.114, 7.546], [1.431, 8.045, 15.42], [2.527, 9.607, 11.866], [9.866, 4.404, 7.706], [3.48, 8.276, 9.697], [0.28, 1.096, 11.794], [4.779, 7.23, 7.379], [6.358, 0.833, 6.526], [9.465, 1.472, 10.897], [8.28, 4.0, 5.697], [10.03, 7.358, 5.983], [0.396, 3.266, 5.598], [7.738, 0.859, 7.425], [6.399, 3.755, 10.309], [0.888, 8.255, 5.857], [6.811, 3.658, 6.288], [8.702, 7.917, 11.477], [2.492, 6.947, 11.804], [4.859, 0.7, 7.242], [10.432, 4.022, 9.184], [7.945, 3.378, 18.4], [8.128, 1.54, 11.835], [3.263, 0.778, 7.677], [5.749, 4.395, 9.024], [3.08, 4.553, 10.887], [3.914, 7.117, 8.722], [10.159, 9.804, 7.56], [6.088, 8.488, 12.78], [6.037, 6.415, 6.738], [4.265, 3.652, 8.704], [4.802, 8.098, 11.887], [6.398, 1.392, 13.888], [1.534, 3.698, 9.011], [5.223, 2.278, 13.151], [0.844, 1.93, 6.403], [7.196, 6.24, 7.896], [6.655, 10.052, 5.545], [10.175, 5.834, 5.416], [6.629, 9.939, 12.344], [10.212, 5.295, 10.153], [2.39, 1.992, 6.966], [9.142, 9.394, 11.846], [3.273, 8.306, 11.372], [7.415, 8.677, 5.94], [9.899, 6.986, 12.02], [4.9, 1.783, 11.672], [3.407, 0.956, 9.261], [9.21, 0.554, 8.072], [8.287, 7.394, 8.314], [3.237, 1.078, 16.783], [6.299, 2.237, 5.682], [8.869, 8.301, 5.295], [2.493, 5.364, 12.194], [10.222, 1.77, 7.603], [8.767, 4.665, 12.431], [7.288, 7.453, 12.256], [7.546, 0.598, 13.045], [7.6, 8.695, 7.582], [9.022, 0.468, 9.657], [2.43, 9.941, 7.206], [10.031, 5.362, 11.801], [5.702, 3.815, 13.551], [4.31, 8.097, 16.965], [6.421, 5.406, 19.99], [6.288, 9.017, 23.694], [9.231, 1.032, 16.248], [2.802, 0.485, 20.084], [2.79, 9.02, 23.696], [2.981, 5.237, 16.134], [9.644, 0.111, 19.964], [8.424, 9.383, 18.827], [9.614, 9.423, 17.19], [4.534, 6.614, 21.691], [1.624, 8.248, 18.468], [2.639, 5.695, 19.902], [4.533, 2.617, 23.267], [9.786, 6.578, 23.652], [1.036, 9.339, 21.882], [2.786, 3.765, 23.705], [8.668, 0.214, 14.159], [6.284, 1.324, 23.638], [4.127, 3.089, 18.882], [2.787, 10.454, 22.162], [1.029, 1.369, 21.682], [6.288, 10.455, 22.165], [4.532, 1.364, 21.682], [8.423, 5.575, 17.543], [9.788, 10.458, 22.168], [9.788, 9.022, 23.7], [9.789, 5.307, 20.009], [4.537, 9.337, 21.876], [8.037, 1.368, 21.686], [4.538, 7.871, 23.272], [2.805, 4.54, 18.147], [0.955, 1.368, 19.49], [1.034, 2.616, 23.272], [9.988, 3.879, 18.444], [6.281, 3.765, 23.695], [0.897, 6.744, 19.497], [8.087, 6.382, 19.381], [4.104, 3.869, 15.063], [8.039, 7.871, 23.273], [9.559, 7.824, 19.499], [6.285, 5.205, 22.171], [2.785, 5.206, 22.178], [5.911, 4.043, 18.524], [5.741, 8.316, 14.331], [1.037, 7.873, 23.277], [9.784, 1.326, 23.643], [1.958, 0.549, 17.663], [6.415, 0.073, 20.009], [3.122, 2.67, 16.459], [9.786, 5.208, 22.179], [8.04, 6.617, 21.69], [1.09, 9.333, 16.851], [1.506, 3.178, 18.999], [9.791, 2.67, 20.075], [8.037, 4.091, 21.885], [8.04, 9.34, 21.88], [0.858, 5.414, 17.946], [2.787, 6.578, 23.648], [6.981, 7.98, 18.809], [2.782, 1.323, 23.633], [1.036, 4.092, 21.89], [6.29, 6.575, 23.643], [8.019, 1.762, 19.613], [4.605, 0.756, 17.67], [4.532, 4.088, 21.88], [8.035, 2.619, 23.272], [9.784, 3.768, 23.704], [4.696, 1.266, 19.636], [3.478, 10.452, 15.609], [1.032, 6.619, 21.694], [3.797, 2.233, 13.936], [5.711, 1.6, 9.712], [7.832, 0.612, 17.811], [6.685, 5.103, 11.985], [5.43, 9.643, 16.155], [4.677, 7.279, 19.337], [3.359, 5.111, 13.518], [0.22, 9.918, 13.289], [5.842, 3.926, 16.329], [7.753, 4.646, 15.6], [0.428, 0.3, 15.408], [2.672, 1.282, 11.349], [3.31, 7.161, 15.236], [8.799, 2.906, 15.713], [10.236, 1.878, 17.735], [6.225, 2.608, 19.981], [9.765, 2.834, 10.068], [4.601, 5.492, 18.133]]}, "structure_after_r2SCAN": {"cell_angstrom": [10.5, 10.5, 29.0], "elements": "Si O O Si O O Si O O O O O O O O O O O Si Si O Si O O O O Si Si O O Si O O Si Si O Si O Si Si O O O O Si Si O O O O O O O Si Si O O O Si Si Si O O Si O O O Si O O O Si O O O O Hf O O O O Hf O O O O Hf O O O O O O Hf O Hf O O Hf O O O O Hf Hf Hf Hf Hf O Hf Hf Hf Hf O Hf Hf Hf O Hf O O O O Hf O Hf O O O O O O O O O O Hf O O Hf O Hf O O O Ca O Ca Bi Ca O Bi O Bi O Ca Bi O O O O O", "tags": "001001101000110110010000100110111011001001111000011011011100100101110101111211211112112222121222212212221121211121221122111221112212122211222112111111111111111111", "positions_angstrom": [[9.808, 4.388, 6.091], [6.827, 3.411, 7.885], [0.927, 5.0, 12.43], [0.954, 9.727, 6.538], [6.502, 7.398, 5.542], [5.177, 5.936, 9.443], [2.917, 4.46, 9.226], [2.878, 5.903, 8.447], [8.357, 7.626, 9.883], [0.759, 0.532, 5.553], [5.803, 4.938, 6.094], [9.678, 7.114, 7.546], [1.259, 8.296, 15.208], [2.505, 9.684, 11.789], [9.866, 4.404, 7.706], [3.511, 8.347, 9.612], [0.217, 1.173, 11.763], [4.779, 7.23, 7.379], [6.358, 0.833, 6.526], [9.404, 1.532, 10.876], [8.28, 4.0, 5.697], [10.03, 7.358, 5.983], [0.396, 3.266, 5.598], [7.738, 0.859, 7.425], [6.407, 3.749, 10.301], [0.888, 8.255, 5.857], [6.811, 3.658, 6.288], [8.648, 7.988, 11.459], [2.365, 7.028, 11.558], [4.859, 0.7, 7.242], [10.426, 4.054, 9.186], [7.767, 3.69, 18.062], [8.036, 1.609, 11.764], [3.263, 0.778, 7.677], [5.743, 4.375, 9.024], [3.02, 4.566, 10.849], [3.914, 7.117, 8.722], [10.159, 9.804, 7.56], [6.01, 8.575, 12.696], [6.037, 6.415, 6.738], [4.265, 3.652, 8.704], [4.718, 8.095, 11.85], [6.224, 1.45, 13.776], [1.516, 3.689, 8.981], [5.121, 2.412, 13.019], [0.844, 1.93, 6.403], [7.196, 6.24, 7.896], [6.655, 10.052, 5.545], [10.175, 5.834, 5.416], [6.498, 10.026, 12.177], [10.236, 5.349, 10.131], [2.39, 1.992, 6.966], [9.036, 9.479, 11.785], [3.22, 8.378, 11.271], [7.415, 8.677, 5.94], [9.863, 7.079, 12.0], [4.83, 1.86, 11.559], [3.399, 0.964, 9.252], [9.21, 0.554, 8.072], [8.287, 7.394, 8.314], [3.051, 1.34, 16.518], [6.299, 2.237, 5.682], [8.869, 8.301, 5.295], [2.431, 5.488, 12.072], [10.222, 1.77, 7.603], [8.696, 4.784, 12.351], [7.224, 7.539, 12.216], [7.4, 0.667, 12.949], [7.6, 8.695, 7.582], [9.005, 0.5, 9.648], [2.43, 9.941, 7.206], [9.996, 5.456, 11.774], [5.658, 3.923, 13.397], [4.1, 8.391, 16.761], [6.26, 5.766, 19.705], [6.113, 9.386, 23.41], [9.087, 1.31, 15.991], [2.633, 0.855, 19.804], [2.615, 9.389, 23.411], [2.831, 5.51, 15.873], [9.47, 0.474, 19.68], [8.256, 9.727, 18.562], [9.492, 9.749, 16.949], [4.36, 6.983, 21.407], [1.499, 8.586, 18.261], [2.476, 6.04, 19.638], [4.358, 2.985, 22.983], [9.611, 6.947, 23.368], [0.862, 9.708, 21.598], [2.612, 4.134, 23.421], [8.485, 0.259, 14.074], [6.109, 1.692, 23.354], [3.962, 3.42, 18.587], [2.612, 10.823, 21.878], [0.854, 1.737, 21.398], [6.114, 10.824, 21.881], [4.358, 1.733, 21.398], [8.317, 5.895, 17.272], [9.613, 10.827, 21.884], [9.613, 9.391, 23.416], [9.612, 5.662, 19.732], [4.363, 9.706, 21.592], [7.862, 1.736, 21.402], [4.363, 8.239, 22.988], [2.633, 4.884, 17.909], [0.775, 1.714, 19.217], [0.859, 2.985, 22.988], [9.819, 4.232, 18.179], [6.106, 4.134, 23.411], [0.722, 7.083, 19.243], [7.921, 6.738, 19.093], [3.985, 4.106, 14.873], [7.864, 8.24, 22.989], [9.393, 8.172, 19.218], [6.11, 5.574, 21.887], [2.61, 5.575, 21.894], [5.746, 4.388, 18.267], [5.701, 8.474, 14.255], [0.862, 8.241, 22.993], [9.61, 1.695, 23.359], [1.771, 0.855, 17.412], [6.256, 0.426, 19.711], [2.946, 2.923, 16.181], [9.612, 5.577, 21.894], [7.865, 6.985, 21.406], [0.955, 9.613, 16.63], [1.33, 3.518, 18.724], [9.603, 3.025, 19.79], [7.862, 4.459, 21.601], [7.866, 9.708, 21.596], [0.701, 5.773, 17.68], [2.612, 6.946, 23.364], [6.818, 8.324, 18.483], [2.608, 1.692, 23.349], [0.861, 4.461, 21.606], [6.115, 6.944, 23.359], [7.84, 2.109, 19.324], [4.42, 1.044, 17.413], [4.357, 4.456, 21.596], [7.86, 2.988, 22.988], [9.609, 4.136, 23.42], [4.521, 1.622, 19.365], [3.298, 10.684, 15.374], [0.858, 6.988, 21.41], [3.654, 2.466, 13.716], [5.734, 1.563, 9.695], [7.674, 0.929, 17.51], [6.602, 5.233, 11.861], [5.283, 9.914, 15.99], [4.493, 7.599, 19.087], [3.4, 5.38, 13.332], [0.152, 9.981, 13.229], [5.696, 4.235, 16.095], [7.62, 4.902, 15.339], [0.331, 0.576, 15.142], [2.62, 1.373, 11.334], [3.172, 7.449, 15.025], [8.568, 3.114, 15.334], [10.066, 2.24, 17.437], [6.06, 2.963, 19.713], [9.707, 2.888, 10.042], [4.434, 5.825, 17.859]]}, "run_times": ["melt and quench of 2 cells with the learned potential PET-MAD, 64 runs (162 atoms): 3,067 to 6,773 s each on 4 vCPUs (AMD EPYC, Intel Xeon).", "r²SCAN relaxation, 128 runs (162 atoms): 112 to 903 s each on 16 vCPUs (AMD EPYC, Intel Xeon).", "HSE06 single point, 4 runs (162 atoms): 463 to 796 s each on 16 vCPUs (AMD EPYC)."]}